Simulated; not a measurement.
{"formula": "KNbO3", "space_group": "Pm-3m", "property": "relaxed structure and ground state", "method": {"name": "r²SCAN", "program": "dft", "in_general": "The crystal is relaxed with density functional theory in a plane-wave PAW code, using r²SCAN, a meta-GGA functional, with spin. DFT starts from a learned potential's guess (PET-MAD or PET-OMat) where that lies near the starting structure, and from the starting structure too where the guess goes far. A few collinear magnetic orders are tried wherever a moment survives, and the relaxation keeps the starting symmetry unless such an order lowers it. All this is at 0 K, for perfectly ordered crystals, without zero-point energy, spin–orbit coupling, a Hubbard U or long-range dispersion forces."}, "values": {"volume_Å3_per_atom": 12.76, "density_g_per_cm3": 4.68, "formation_energy_eV_per_atom": -2.768, "cohesive_energy_eV_per_atom": 5.93, "band_gap_eV": 1.94, "least_direct_gap_eV": 2.63, "magnetic_order": "none"}, "structure": {"cell": {"a": 3.996}, "sites": [["K", "1a", 0, 0, 0], ["Nb", "1b", 0.5, 0.5, 0.5], ["O", "3c", 0, 0.5, 0.5]], "relaxed_in": "r²SCAN", "starting_structure": "a calculated one from the Materials Project", "before_relaxation": {"space_group": "Pm-3m", "cell": {"a": 4.09}, "sites": [["K", "1a", 0, 0, 0], ["Nb", "1b", 0.5, 0.5, 0.5], ["O", "3c", 0, 0.5, 0.5]]}}, "measured": ["Measured at an unlisted temperature, in space group Amm2: a = 3.971 Å, b = 5.697 Å and c = 5.720 Å (Katz and Megaw, Acta Crystallographica, 1967; COD 2310011). The relaxed volume is 1.4% smaller. The relaxed crystal is more symmetric than the measured one: its cell's shape differs by strains of up to 1.1%, and its atoms are displaced by up to 0.12 Å."], "notes_on_the_results": {"notes": ["Relaxed KNbO₃: space group Pm-3m, 5 atoms in the primitive cell, 12.76 Å³ per atom, 4.68 g/cm³", "Neighbours: K has 12 O at 2.83 Å [KO₁₂ cuboctahedron]. Nb has 6 O at 2.00 Å [NbO₆ octahedron]. O has 2 Nb at 2.00 Å (180° apart) and 4 K at 2.83 Å. The shortest K–Nb distance is 3.46 Å, K–K 4.00 Å and Nb–Nb 4.00 Å.", "Formation energy: −2.768 eV per atom, from bcc K (space group Im-3m), bcc Nb (space group Im-3m) and O₂ molecules.", "Magnetism: no moments survive from a start with parallel spins.", "Band gap (r²SCAN): 1.94 eV, indirect, from R to Γ. The least direct gap is 2.63 eV, at Γ."]}, "run_times": {"this_calculation": ["The learned potential PET-MAD, first guess at the structure, which DFT may not use (5 atoms): 11 s on 4 vCPUs (AMD EPYC).", "r²SCAN single point, 2 runs (5 atoms): 2 s (686 k-points) and 3 s (128 k-points, spin-polarised) on 4 vCPUs (AMD EPYC).", "r²SCAN relaxation (5 atoms, 128 k-points, 4 steps): 3 s on 4 vCPUs (AMD EPYC).", "r²SCAN single point with band energies, 2 runs (5 atoms, 128 k-points): 1 s (bands at 4 k-points) and 3 s (bands at 44 k-points) on 4 vCPUs.", "Together these used 92 vCPU-seconds."]}}